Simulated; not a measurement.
{"formula": "BeO", "space_group": "P6_3mc", "property": "the electronic and static permittivities, Born charges and optical vibrations at Γ", "method": {"name": "the dielectric response, starting from the crystal as relaxed in HSE06", "program": "our DFT code", "run_in": "HSE06", "as_run": ["Our DFT code calculated the response to a field and the vibrations at Γ by perturbation theory in HSE06, for the relaxed crystal."], "by_quantity": ["birefringence: HSE06, of the electrons alone, at long wavelengths; in size", "refractive index: HSE06, of the electrons alone, at long wavelengths"], "in_general": "Perturbation theory gives the electronic permittivity and, except in most magnets, the Born charges. Where it can't take the ground state's functional, another stands in. Harmonic vibrations give the ions' part. Against measurements, r²SCAN's electronic permittivity was typically 5% off (HSE06's 2%), at worst 31% high or 66% low, and the top frequency 3%. Across 120 crystals, r²SCAN's static permittivity was typically 4% off below 20, and 21% above. Our DFT code gives the electrons' response and force constants. A repeat uses VASP. Our own scripts take slopes where runs give only forces or Berry phases, impose symmetry and sum rules, find the modes, and apply Gonze and Lee's formulas."}, "notes": ["Our DFT code calculated the response to a field and the vibrations at Γ by perturbation theory in HSE06, for the relaxed crystal."], "values": {"electronic_permittivity": 2.93, "static_permittivity": 6.9, "refractive_index": 1.713, "birefringence": 0.016, "lowest_optical_vibration_at_Γ_in_cm⁻¹": 340, "highest_vibration_at_Γ_without_the_longitudinal_shift_in_cm⁻¹": 898, "highest_vibration_at_Γ_with_the_longitudinal_shift_in_cm⁻¹": 1120}, "structure": {"cell": {"a": 2.686, "c": 4.359}, "sites": [["Be", "2b", "1/3", "2/3", 0], ["O", "2b", "1/3", "2/3", 0.3779]], "relaxed_in": "HSE06", "starting_structure": "a measured one from the Crystallography Open Database"}, "notes_on_the_results": {"notes": ["Electronic permittivity ε∞, with the ions held: 2.92 in the plane of a and b and 2.97 along c, with a mean of 2.93. Well below the gap and above the vibrations, the mean gives a refractive index of 1.713, and the birefringence is 0.016, with the higher index for a field along c.", "Born charges in e, as means over directions: Be +1.83, O −1.83. For a shift and a field along c they are +1.87 and −1.87.", "Static permittivity, with the ions free and the cell held: 6.64 in the plane of a and b and 7.43 along c, with a mean of 6.91. Of the 3.97 that the ions add to the mean, 2.48 comes from the vibration at 742 cm⁻¹ (kinetic energy 64% Be and 36% O) and 1.49 from that at 700 cm⁻¹ (64% Be and 36% O). The polar vibrations' mean frequency, weighted by what each adds and taken over inverse squares, is 725 cm⁻¹.", "Optical vibrations at Γ, without the longitudinal shift, in cm⁻¹: 340 (×2), 700*, 701 (×2), 728, 742* (×2), 898. Those marked * are infrared-active. The lowest one's kinetic energy is 67% O and 33% Be, and the highest one's 93% Be. With the field that a long polar wave brings, the highest frequency in any direction is 1120 cm⁻¹, and that vibration's kinetic energy is 64% Be and 36% O."]}, "run_times": {"this_calculation": ["Our DFT code, HSE06 DFPT Γ-point phonons with their ground state (4 atoms, 486 k-points): 28 s on 16 vCPUs (Intel Xeon).", "Our DFT code, HSE06 single point (4 atoms, 144 k-points): 6 s on 16 vCPUs (Intel Xeon).", "Our DFT code, HSE06 DFPT permittivity and Born charges with their ground state (4 atoms, 144 k-points, 144-point k-mesh for the field's response in a reduced basis, 75-point k-mesh for the exact exchange in that response): 93 s on 16 vCPUs (Intel Xeon).", "Together these used 34 vCPU-minutes."]}}